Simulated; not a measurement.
{"formula": "TiNb6V", "space_group": "Cmmm", "property": "plasma frequency and Fermi velocity", "method": {"name": "r²SCAN", "program": "The DFT code and BoltzTraP2 26.3.1", "known_error": "In our tests on 28 metals, its plasma frequencies missed the measured ones by 13% in the median and were mostly too high, most of all in the magnets Fe and FeSn, at 1.7 and 2.6 times the measured."}, "notes": ["BoltzTraP2 interpolated the bands from 12405 irreducible k-points. The sums over the Fermi surface are at 300 K, without spin–orbit coupling. The plasma frequency is Drude's, unscreened. All electrons are taken to have one mean free path λ, which isn't calculated. Correlations that make electrons heavier are left out.", "These are the figures of the magnetic order that is given, and can change much with that order.", "The remaining notes are on the crystal's structure and ground state.", "r²SCAN can give a metal moments that are too large, or that the real one lacks, and can choose the wrong order."], "values": {"plasma_frequency_eV": 5.61, "rms_fermi_velocity_1e5_m_per_s": 4.36, "resistivity_times_mean_free_path_1e-16_ohm_m2": 7.46, "lowest_plasma_frequency_eV": 5.21, "highest_plasma_frequency_eV": 6.26, "resistivity_times_mean_free_path_along_best_axis_1e-16_ohm_m2": 5.8, "resistivity_times_mean_free_path_along_worst_axis_1e-16_ohm_m2": 8.9, "spin_polarisation_of_current_percent": -12}, "structure": {"cell": {"a": 6.576, "b": 9.335, "c": 4.567}, "sites": [["Ti", "2a", 0, 0, 0], ["Nb", "4e", 0.25, 0.25, 0], ["Nb", "4h", 0.2589, 0, 0.5], ["Nb", "4j", 0, 0.2472, 0.5], ["V", "2b", 0.5, 0, 0]], "relaxed_in": "r²SCAN", "starting_structure": "a calculated one from the Alexandria database"}, "ground_state": {"method": "r²SCAN", "program": "dft", "energy_above_hull_meV_per_atom": 43, "magnetic_order": "ferrimagnetic"}, "notes_on_the_results": {"notes": ["The plasma frequency is 6.26 eV along a, 5.30 along c and 5.21 along b, with a root mean square of 5.61.", "The resistivity times λ is 5.80 × 10⁻¹⁶ Ω m² along a, 8.50 along c and 8.90 along b, with a harmonic mean of 7.46.", "The mean plasma frequency is 3.72 eV for the majority spin and 4.20 eV for the minority spin, which add in squares. In these sums the two spins have 0.49 and 0.62 states per eV and atom, with root-mean-square velocities of 4.34 and 4.37 × 10⁵ m/s. With one relaxation time, the current's spin polarisation is 12%, in favour of the minority spin."]}, "run_times": {"this_property": ["r²SCAN single point with band energies, 33 runs (8 atoms, 648 k-points, spin-polarised): from 17 s (bands at 257 k-points) to 72 s (bands at 776 k-points) on 16 vCPUs (AMD EPYC), summing to 15 min.", "BoltzTraP2, band interpolation and Boltzmann transport, 4 runs (8 atoms, 20 bands): from 8 s (96 irreducible k-points) to 24 s (1,692 irreducible k-points) on 4 vCPUs (Intel Xeon), summing to 54 s.", "BoltzTraP2, band interpolation and Boltzmann transport, 2 runs (8 atoms, 20 bands): 76 s (4,421 irreducible k-points) and 11 min (12,405 irreducible k-points) on 32 vCPUs.", "Together these used 11 vCPU-hours."]}}